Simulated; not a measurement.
{"formula": "YCu6Au6", "space_group": "Immm", "property": "optical response and colour of a metal", "method": {"name": "r²SCAN", "program": "dft", "known_error": "In our tests on 21 metals, its reflectance near 633 nm missed the measured one by 4 percentage points in the median, but by 19 to 28 in copper, TiN and AuAl₂, and in an earlier test by 38 in VN."}, "notes": ["The spectrum is that of independent particles, without local fields or spin–orbit coupling. The free electrons' damping isn't calculated, but taken as 0.1 eV. The transitions between bands are smeared by 0.1 eV, and their lifetimes, which would smooth peaks and dips, are left out.", "A reflectance is a flat surface's at normal incidence, and the colour is that of its mirror reflection in daylight. They and ε are means over polarisations. The film is free-standing and has that mean ε, and the sunlight is AM1.5G. The sphere is far smaller than the wavelength, and a value for a range is a mean over photon energy.", "r²SCAN puts the filled d bands of Cu and Au too high, so any transitions from them begin too low, in a true metal by some tenths of an eV.", "The lowest plasmon is taken as the first energy at which ε₁ rises through zero with an ε₂ under 2, or under 5 if that zero is sharp."], "values": {"unscreened_plasma_energy_of_free_electrons_eV": 5.28, "least_unscreened_plasma_energy_over_polarisations_eV": 4.57, "polarisation_of_plasmon_and_onset": "along b", "lowest_plasmon_eV": null, "interband_onset_eV": null, "reflectance_percent": {"450 nm": 54, "550 nm": 60, "633 nm": 69, "650 nm": 71}, "permittivity_at_633_nm": {"ε1": -10, "ε2": 11}, "interband_ε2": {"0.5 eV": 138, "0.75 eV": 84, "1 eV": 46, "1.25 eV": 24, "1.5 eV": 15, "2 eV": 11, "3 eV": 10, "5 eV": 4.7}, "plasmonic_quality_−ε1/ε2_at_633_nm": 0.89, "colour_CIELAB": {"L*": 82, "a*": 4, "b*": 6, "C*": 8}, "sunlight_absorbed_by_an_opaque_piece_percent": 27, "daylight_through_a_10_nm_film_percent": 34, "width_of_hyperbolic_range_eV": 0.0, "absorption_of_a_small_sphere_in_water_um2_per_um3": {"400 to 700 nm": 22, "700 to 1350 nm": 2.8}, "mean_interband_ε2_from_800_to_2500_nm": 55}, "structure": {"cell": {"a": 5.11, "b": 8.898, "c": 8.906}, "sites": [["Y", "2a", 0, 0, 0], ["Cu", "4j", 0.5, 0, 0.2382], ["Cu", "8k", 0.25, 0.25, 0.25], ["Au", "4g", 0, 0.3413, 0], ["Au", "4h", 0, 0.3156, 0.5], ["Au", "4i", 0, 0, 0.335]], "relaxed_in": "r²SCAN", "starting_structure": "a calculated one from the Alexandria database"}, "ground_state": {"method": "r²SCAN", "program": "dft", "energy_above_hull_meV_per_atom": 0, "magnetic_order": "none"}, "notes_on_the_results": {"notes": ["The free electrons' plasma energy is 5.28 eV (4.6 along a, 5.6 along b and 5.6 along c). The plasmon is given for light polarised along b, where the crystal conducts best. That polarisation's ε₁ first rises through zero at 7.58 eV, but with an ε₂ of 2.8 that is too damped to count as a plasmon. With such a loss a zero counts only if its width is under a fifth of its energy, and this one's width is 7.49 eV. That polarisation has no plasmon up to 23 eV.", "For light polarised along b, the ε₂ of the transitions between bands is already over 1 at 0.3 eV, the lowest energy that is looked at, so no onset is given.", "At 633 nm, by axis, ε is −7.3 + 17i along a, −11 + 9.4i along b and −11 + 7.7i along c. Depending on the polarisation, it reflects 61% along a, 72% along b and 74% along c, a contrast of 13 points.", "The absorption of a small sphere of it in water has no strong, clear peak between 0.5 and 5 eV, but rises to 96 μm² per μm³ by 5 eV. The sphere's plasmon needs ε₁ near −3.5 and a small ε₂.", "From 7.13 eV to 7.77 eV, ε₁ is negative for one polarisation and positive for another. But to count as hyperbolic it has to be larger in size than ε₂ in both, and no such range is 0.05 eV wide. Within that stretch it comes nearest at 7.35 eV, where ε is −0.28 + 2.8i along a, −0.12 + 3.0i along b and 0.30 + 3.0i along c."]}, "run_times": {"this_property": ["r²SCAN single point with independent-particle optics (13 atoms, 320 k-points, 80-point k-mesh for the optics, 188 bands, k·p interpolation between the k-points): 2.1 min on 4 vCPUs (AMD EPYC)."]}}